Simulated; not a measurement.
{"formula": "CsPr2Ag3Te5", "space_group": "Cmcm", "property": "electric field gradients and quadrupole couplings", "method": {"name": "r²SCAN+rVV10", "program": "our DFT code", "known_error": "In our tests on 74 crystals, 83 quadrupole couplings of various elements lay typically 10% from the measured ones, and within 25% four times in five, though small ones can be far off."}, "notes": ["The gradients are for atoms at rest. Vzz is the tensor's principal value of largest size. A coupling is the size of eQVzz/h, for the isotope's tabulated quadrupole moment Q (Stone, IAEA, INDC(NDS)-0833, 2021). A site's number counts its element's sites in the structure's order.", "Spin–orbit coupling is left out, which can move the gradients at and beside Te. In our tests it moved some heavy elements' by next to nothing, and Bi's in Bi₂Se₃ by over half.", "Any hyperfine field from the 4f moments of Pr is left out.", "The remaining notes are on the crystal's structure and ground state.", "Pr is calculated as trivalent, with its 4f electrons held in the core, so their moment and levels are left out. Its PAW file is pslibrary's, regenerated with an added f projector that was set by agreement with VASP.", "r²SCAN+rVV10 puts Cu's and Ag's filled d levels too high, so such a compound's gap is typically 0.6 to 1.1 eV too narrow, and can close.", "With spin–orbit coupling a gap in r²SCAN+rVV10 is usually too narrow, so it needn't be nearer the real one than the gap without.", "The ground state's values with spin–orbit coupling are our DFT code's without it, plus the changes that VASP finds in r²SCAN, since our DFT code can't add it with our PAW files that hold 4f electrons in the core."], "caution": "Some of these results are doubtful; see the notes after them.", "values": {"sites": {"Cs": {"Vzz_1e21_V_per_m2": 3.56, "asymmetry": 0.85, "Vzz_axis": "along a", "isotope": "133Cs", "quadrupole_coupling_size_MHz": 0.296, "highest_NQR_line_MHz": 0.058}, "Ag1": {"Vzz_1e21_V_per_m2": -7.11, "asymmetry": 0.33}, "Ag2": {"Vzz_1e21_V_per_m2": 2.08, "asymmetry": 0.19}, "Pr": {"Vzz_1e21_V_per_m2": null}, "Te1": {"Vzz_1e21_V_per_m2": 13.0, "asymmetry": 1.0}, "Te2": {"Vzz_1e21_V_per_m2": -17.6, "asymmetry": 0.76}, "Te3": {"Vzz_1e21_V_per_m2": 28.6, "asymmetry": 0.34}}}, "structure": {"cell": {"a": 4.633, "b": 16.144, "c": 18.944}, "sites": [["Cs", "4c", 0, 0.0584, 0.25], ["Ag", "4c", 0, 0.3395, 0.25], ["Ag", "8f", 0, 0.4144, 0.5269], ["Pr", "8f", 0, 0.1909, 0.5934], ["Te", "4c", 0, 0.7442, 0.25], ["Te", "8f", 0, 0.17, 0.0732], ["Te", "8f", 0, 0.4419, 0.1212]], "relaxed_in": "r²SCAN+rVV10", "starting_structure": "a measured one from the Crystallography Open Database"}, "ground_state": {"method": "r²SCAN+rVV10", "program": "our DFT code", "energy_above_hull_meV_per_atom": 0, "magnetic_order_without_4f_moments": "none"}, "notes_on_the_results": {"notes": ["In 10²¹ V/m², Vzz comes out as −4.39 (asymmetry 0.38) at Pr. That isn't given as a value, since the 4f electrons are frozen as a round shell, which leaves out their own gradient.", "Where the asymmetry is near 1, Vzz's sign and axis say little.", "The remaining notes are on the crystal's structure and ground state.", "The ground state's band edges weren't searched for again with spin–orbit coupling, so its gap with that may be too wide."]}, "run_times": {"this_property": ["Our DFT code, r²SCAN+rVV10 single point with electric field gradients (22 atoms, 54 k-points): 33 s on 16 vCPUs (AMD EPYC)."]}}